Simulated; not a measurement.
{"formula": "CsSrUCl6", "space_group": "P-31c", "property": "magnetic ground state among collinear orders", "method": {"name": "r²SCAN+U (U = 1 eV on uranium)", "program": "dft", "known_error": "On oxides and halides of Ce and uranium we have tested it on only two measured magnets, which are too few to give its error."}, "notes": ["The moments are spins alone, and a site's is that within a sphere whose radius is about 0.4 of its atom's shortest bond.", "The values with spin–orbit coupling rest on a further run, with no atom moved and the spins started along c. All the others leave it out. A small change in an actinide's spin doesn't show that the coupling matters little.", "The moments on uranium are the spins alone, without the orbital moment, which opposes the spin and is usually as large or larger. The real moments on uranium, and their order, may be quite different, or they may vanish.", "This is the lowest state found from seven collinear starts.", "In our tests on UO₂, CeO₂ and CeF₃, the gap in r²SCAN+U was about 1 to 3 eV too narrow (against the measured gaps in Chen and Kaltsoyannis, J. Phys. Chem. C 126, 11426, 2022; Lukens et al., Chemical Science, 2023; and Itoh et al., Journal of Luminescence, 2009).", "With spin–orbit coupling a gap in r²SCAN+U is usually too narrow, so it needn't be nearer the real one than the gap without."], "caution": "Some of these results are doubtful; see the notes after them.", "values": {"magnetic_order": "ferromagnetic", "kind_of_order_is_decided_in_this_method": false, "net_moment_μB_per_formula_unit": 3.0, "magnetisation_T": 0.097, "site_moments_μB": {"U": 2.72}, "with_spin_orbit": {"sizes_of_spin_moments_μB": {"U": 2.62}, "net_spin_moment_μB_per_formula_unit": 2.9}, "without_it_on_the_same_k_points": {"sizes_of_spin_moments_μB": {"U": 2.72}, "net_spin_moment_μB_per_formula_unit": 3.0}}, "structure": {"cell": {"a": 7.535, "c": 14.601}, "sites": [["Cs", "2b", 0, 0, 0], ["Sr", "2c", "1/3", "2/3", 0.25], ["U", "2d", "2/3", "1/3", 0.25], ["Cl", "12i", 0.0117, 0.3829, 0.6425]], "relaxed_in": "r²SCAN+U (U = 1 eV on uranium)", "starting_structure": "a calculated one from the Alexandria database"}, "ground_state": {"method": "r²SCAN+U", "program": "dft", "energy_above_hull_meV_per_atom": 40}, "notes_on_the_results": {"notes": ["The magnetic order is undecided, since the lowest states are too close to rank with confidence. One of them has opposed spins and no net moment, and the values are for another. The spins lie 7.5 Å or more apart and hardly couple, so they would be paramagnetic at all but the lowest temperatures.", "The electrons with a U may settle in several states, and this is the lowest that a search found in this cell. A run that starts from free atoms' orbitals, with high parallel spins, ends instead in a metal. That lies 85 meV per atom above the lowest state that a search of the orbitals finds, with both on a starting guess that a learned potential had relaxed and DFT hadn't."]}}